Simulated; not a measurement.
{"formula": "CaAg3Rh4O12", "space_group": "Im-3", "property": "optical response and colour of a metal", "method": {"name": "r²SCAN", "program": "dft", "known_error": "In our tests on 21 metals, its reflectance near 633 nm missed the measured one by 4 percentage points in the median, but by 19 to 28 in copper, TiN and AuAl₂, and in an earlier test by 38 in VN."}, "notes": ["The spectrum is that of independent particles, without local fields or spin–orbit coupling. The free electrons' damping isn't calculated, but taken as 0.1 eV. The transitions between bands are smeared by 0.1 eV, and their lifetimes, which would smooth peaks and dips, are left out.", "A reflectance is a flat surface's at normal incidence, and the colour is that of its mirror reflection in daylight. They and ε are means over polarisations. The film is free-standing and has that mean ε, and the sunlight is AM1.5G. The sphere is far smaller than the wavelength, and a value for a range is a mean over photon energy. The dip is the lowest clear local minimum from 390 to 750 nm, and its place is only rough.", "These are the figures of the magnetic order that is given, and can change much with that order. The plasma energy and colour can be far off if the moments are false.", "The lowest plasmon is taken as the first energy at which ε₁ rises through zero with an ε₂ under 2, or under 5 if that zero is sharp.", "The remaining notes are on the crystal's structure and ground state.", "Without a U, r²SCAN can turn an insulating oxide or halide with moments into a metal.", "r²SCAN can give a metal moments that are too large, or that the real one lacks, and can choose the wrong order."], "caution": "The crystal's structure or ground state is in some doubt; see the notes after the results.", "values": {"unscreened_plasma_energy_of_free_electrons_eV": 1.12, "lowest_plasmon_eV": null, "interband_onset_eV": null, "reflectance_percent": {"450 nm": 35, "550 nm": 32, "633 nm": 39, "650 nm": 40}, "permittivity_at_633_nm": {"ε1": 5.8, "ε2": 11}, "dip_in_reflectance": {"wavelength_nm": 410, "reflectance_percent": 31}, "interband_ε2": {"0.5 eV": 12, "0.75 eV": 18, "1 eV": 11, "1.25 eV": 7.9, "1.5 eV": 9.6, "2 eV": 11, "3 eV": 7.6, "5 eV": 5.2}, "colour_CIELAB": {"L*": 65, "a*": 5, "b*": 0, "C*": 5}, "sunlight_absorbed_by_an_opaque_piece_percent": 63, "daylight_through_a_10_nm_film_percent": 43, "absorption_of_a_small_sphere_in_water_um2_per_um3": {"400 to 700 nm": 14, "700 to 1350 nm": 5.1}, "mean_interband_ε2_from_800_to_2500_nm": 12}, "structure": {"cell": {"a": 7.571}, "sites": [["Ag", "6b", 0, 0.5, 0.5], ["Ca", "2a", 0, 0, 0], ["Rh", "8c", 0.25, 0.25, 0.25], ["O", "24g", 0, 0.1748, 0.2959]], "relaxed_in": "r²SCAN", "starting_structure": "a calculated one from the Open Quantum Materials Database"}, "ground_state": {"method": "r²SCAN", "program": "dft", "energy_above_hull_meV_per_atom": 24, "magnetic_order": "ferromagnetic", "kind_of_order_is_decided_in_this_method": false}, "notes_on_the_results": {"notes": ["The mean ε₁ first rises through zero at 0.26 eV, but with an ε₂ of 16 that is too damped to count as a plasmon. The mean ε has no plasmon up to 24 eV.", "Up to 8 eV, the mean ε₂ of the transitions between bands has local peaks of 20 at 0.7 eV, 13 at 1.8 eV, 11 at 3.4 eV and 4.3 at 6.8 eV. It is already over 1 at 0.3 eV, the lowest energy that is looked at, so no onset is given.", "Between 0.5 and 5 eV, a small sphere of it in water absorbs with its most prominent peak at 2.92 eV, where its cross-section for each volume is 19 μm² per μm³ and ε is 4.6 + 8.2i. By 5 eV that cross-section has risen further, to 71. The sphere's plasmon needs ε₁ near −3.5 and a small ε₂.", "The remaining notes are on the crystal's structure and ground state.", "The magnetic order is undecided, since the lowest states are too close to rank with confidence."]}, "run_times": {"this_property": ["r²SCAN single point with independent-particle optics (20 atoms, 8×8×8 k-mesh, 201 bands, k·p interpolation between the k-points, spin-polarised): 93 s on 16 vCPUs (Intel Xeon)."]}}